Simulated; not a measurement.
{"material": "amorphous Sc₀.₉Hf₀.₁O₁.₅₅ on InP", "family": "amorphous insulators on silicon, germanium and other cubic channels", "design": {"channel": "InP", "host": "Sc", "guest": "Hf", "share": 0.1, "nitrogen": 0}, "what": "one periodic stack of amorphous Sc₀.₉Hf₀.₁O₁.₅₅ and InP(001), with two interfaces", "formula": "Hf6In48Sc52O102P40", "method": "A stack is periodic, with two abrupt interfaces on InP(001), and has no native oxide, interlayer, hydrogen or fixed charge. Both of the channel's faces end in In. The insulator has just enough extra anions to take the electrons of the faces' cut bonds. The insulator was melted and quenched between the faces by the learned potential PET-MAD, with every mass set to 25 u, under restraints that keep the channel whole, its back bonds free of anions, the anions apart and the film unpolarised. Then r²SCAN relaxed it for up to about eight steps at one k-point, with the channel's inner planes held, and lined up the two sides by the potentials at their atoms. The insulator's edges are medians over 6 cells of the glass alone, which PET-MAD quenched and r²SCAN relaxed. They are from PBE0 with 1/ε∞ of exact exchange, in one snapshot of PET-MAD's zero-point and 300 K vibrations. The channel's edges are HSE06's at r²SCAN's lattice, with the valence edge raised as spin–orbit coupling raises r²SCAN's. The code is our DFT code, but for the channel's lattice and spin–orbit shift and the glass's ε∞, which are VASP's.", "check_against_measurements": {"summary": "This method failed its check, against internal photoemission from one group on 12 channels and photoemission from seven groups on silicon. Between channels, a change in the insulator's conduction edge over the channel's valence edge was 0.68 eV off (root mean square), where 0.5 was allowed and predicting no change gives 0.70. A change of insulator was 0.69 eV off for electrons, against 0.64, and 0.87 for holes, against 0.92. Without silica, both were about twice as far off as predicting no change. Against internal photoemission, the conduction edges of insulators other than silica lay 0.5 eV too low on silicon, on average, and 0.5 eV too high on germanium. Barriers for holes were 0.7 eV too high on average, and Al₂O₃'s and HfO₂'s on silicon 0.9 to 2.3 eV too high. Nine of the alloy channels weren't compared, SiGe among them. The channel's gap, which the barrier for electrons subtracts, is unchecked, as are the density, the permittivity and the bonds.", "properties": {}}, "caveats": ["The potential feels no long-range field, and it sets where the ions near the interface end up, and so the interface's dipole. Melting eight pairs again in r²SCAN moved their mean barriers by up to 0.7 eV, and the standard errors leave that out.", "A stack has a gap if r²SCAN gives it over 0.3 eV at its one k-point. The others are averaged in, and the mean is unsound if they are the majority.", "By our own rule, a cell is partly crystallised if its cations' strongest Bragg peak is over half a perfect crystal's. Glassy ones have 0.15 to 0.4 of it, and some lie between.", "The hybrid's gaps of these glasses can miss those of real films by about 2 eV either way. Silica's is 9.9 eV against a measured 8.9 (Afanas'ev and Stesmans, 2000)."], "this_stack": {"electron_barrier_ev": 2.509, "hole_barrier_ev": 2.008, "r2scan_gap_at_one_k_point_ev": 1.638}, "mean_of_all_stacks": {"electron_barrier_ev": 2.581, "hole_barrier_ev": 1.937, "percent_with_a_gap": 100.0}, "partly_crystallised": false, "strongest_bragg_peak_of_the_cations": 0.222, "mean_atom_of_the_channel_faces": {"bonds_to_insulator_anions": 2.25, "bonds_to_insulator_cations": 0.25, "bonds_along_the_face": 0.0, "share_with_under_four_bonds": 0.0}, "largest_force_left_ev_angstrom": 0.047, "quench_ps": 13.8, "structure_from_learned_potential": {"lattice_angstrom": [[11.81, 0.0, 0.0], [0.0, 11.81, 0.0], [0.0, 0.0, 32.156]], "sites_fractional": [["In", 0.9863, 0.937, 0.4599], ["In", 0.2645, 0.2665, 0.4666], ["In", 0.9817, 0.5024, 0.4623], ["In", 0.2771, 0.7489, 0.4466], ["In", 0.4941, 0.9807, 0.4642], ["In", 0.778, 0.2406, 0.4449], ["In", 0.5129, 0.4863, 0.4638], ["In", 0.7453, 0.7782, 0.4751], ["P", 0.1227, 0.3782, 0.4189], ["P", 0.3772, 0.1257, 0.4209], ["P", 0.1339, 0.8687, 0.409], ["P", 0.4011, 0.6124, 0.4088], ["P", 0.631, 0.3681, 0.4117], ["P", 0.9019, 0.1026, 0.4111], ["P", 0.6294, 0.8752, 0.4158], ["P", 0.8653, 0.6438, 0.4204], ["In", 0.0081, 0.2545, 0.3679], ["In", 0.2553, 0.0085, 0.3679], ["In", 0.995, 0.745, 0.3669], ["In", 0.251, 0.4983, 0.3694], ["In", 0.4974, 0.2477, 0.3681], ["In", 0.751, 0.9983, 0.3675], ["In", 0.5084, 0.7546, 0.3665], ["In", 0.7529, 0.5074, 0.3692], ["P", 0.125, 0.125, 0.3214], ["P", 0.375, 0.375, 0.3214], ["P", 0.125, 0.625, 0.3214], ["P", 0.375, 0.875, 0.3214], ["P", 0.625, 0.125, 0.3214], ["P", 0.875, 0.375, 0.3214], ["P", 0.625, 0.625, 0.3214], ["P", 0.875, 0.875, 0.3214], ["In", 0.0, 0.0, 0.2754], ["In", 0.25, 0.25, 0.2754], ["In", 0.0, 0.5, 0.2754], ["In", 0.25, 0.75, 0.2754], ["In", 0.5, 0.0, 0.2754], ["In", 0.75, 0.25, 0.2754], ["In", 0.5, 0.5, 0.2754], ["In", 0.75, 0.75, 0.2754], ["P", 0.125, 0.375, 0.2295], ["P", 0.375, 0.125, 0.2295], ["P", 0.125, 0.875, 0.2295], ["P", 0.375, 0.625, 0.2295], ["P", 0.625, 0.375, 0.2295], ["P", 0.875, 0.125, 0.2295], ["P", 0.625, 0.875, 0.2295], ["P", 0.875, 0.625, 0.2295], ["In", 0.0, 0.25, 0.1836], ["In", 0.25, 0.0, 0.1836], ["In", 0.0, 0.75, 0.1836], ["In", 0.25, 0.5, 0.1836], ["In", 0.5, 0.25, 0.1836], ["In", 0.75, 0.0, 0.1836], ["In", 0.5, 0.75, 0.1836], ["In", 0.75, 0.5, 0.1836], ["P", 0.125, 0.125, 0.1377], ["P", 0.375, 0.375, 0.1377], ["P", 0.125, 0.625, 0.1377], ["P", 0.375, 0.875, 0.1377], ["P", 0.625, 0.125, 0.1377], ["P", 0.875, 0.375, 0.1377], ["P", 0.625, 0.625, 0.1377], ["P", 0.875, 0.875, 0.1377], ["In", 0.9967, 0.0062, 0.0901], ["In", 0.2421, 0.2577, 0.0883], ["In", 0.9967, 0.5077, 0.0879], ["In", 0.2369, 0.7626, 0.0891], ["In", 0.4916, 0.0081, 0.0903], ["In", 0.7455, 0.2542, 0.0927], ["In", 0.4891, 0.5101, 0.0922], ["In", 0.7447, 0.7565, 0.0922], ["P", 0.1264, 0.3929, 0.035], ["P", 0.357, 0.125, 0.0405], ["P", 0.1224, 0.9, 0.039], ["P", 0.361, 0.6316, 0.0454], ["P", 0.6203, 0.3824, 0.049], ["P", 0.8694, 0.1375, 0.0444], ["P", 0.6362, 0.8975, 0.0466], ["P", 0.8614, 0.6335, 0.0428], ["In", 0.9784, 0.2722, 0.9972], ["In", 0.2132, 0.051, 0.9775], ["In", 0.9712, 0.7866, 0.0012], ["In", 0.2764, 0.499, 0.9837], ["In", 0.4939, 0.2596, 0.0052], ["In", 0.7554, 0.0209, 0.9917], ["In", 0.5043, 0.7646, 0.0115], ["In", 0.7119, 0.5263, 0.0002], ["O", 0.0923, 0.8168, 0.6795], ["Sc", 0.8661, 0.9243, 0.9014], ["O", 0.4432, 0.3274, 0.6668], ["O", 0.7177, 0.4386, 0.6766], ["O", 0.8589, 0.3789, 0.4754], ["O", 0.5049, 0.1047, 0.6362], ["Sc", 0.9591, 0.1999, 0.6168], ["O", 0.8784, 0.8419, 0.606], ["Sc", 0.9795, 0.7877, 0.7389], ["O", 0.979, 0.5676, 0.5235], ["O", 0.5889, 0.9806, 0.5185], ["Sc", 0.3006, 0.5646, 0.88], ["Sc", 0.602, 0.1462, 0.7687], ["Sc", 0.1207, 0.917, 0.88], ["O", 0.0421, 0.8322, 0.5086], ["Hf", 0.4053, 0.3881, 0.807], ["Sc", 0.1273, 0.982, 0.6818], ["Hf", 0.8254, 0.3341, 0.7191], ["Sc", 0.1674, 0.4304, 0.7656], ["Sc", 0.6449, 0.1122, 0.6753], ["O", 0.0389, 0.4843, 0.8053], ["O", 0.2194, 0.4357, 0.6415], ["Sc", 0.2809, 0.0942, 0.5644], ["O", 0.445, 0.8827, 0.967], ["O", 0.1941, 0.6298, 0.4838], ["O", 0.3944, 0.8405, 0.4815], ["O", 0.7361, 0.6149, 0.7547], ["Sc", 0.8058, 0.4489, 0.9026], ["O", 0.0503, 0.3117, 0.5849], ["Sc", 0.34, 0.8009, 0.9287], ["Sc", 0.9823, 0.7364, 0.6397], ["O", 0.8544, 0.8829, 0.7625], ["Sc", 0.8712, 0.5363, 0.784], ["Sc", 0.4695, 0.8012, 0.8482], ["O", 0.1261, 0.6112, 0.8723], ["O", 0.295, 0.7147, 0.6458], ["O", 0.8677, 0.2942, 0.9442], ["Hf", 0.7095, 0.894, 0.7951], ["O", 0.215, 0.913, 0.9332], ["O", 0.6038, 0.134, 0.9714], ["O", 0.1186, 0.342, 0.7117], ["O", 0.9542, 0.6858, 0.788], ["O", 0.822, 0.6361, 0.9124], ["O", 0.3787, 0.8432, 0.7959], ["O", 0.8938, 0.7151, 0.6923], ["O", 0.2282, 0.422, 0.9109], ["Sc", 0.8332, 0.9977, 0.6281], ["O", 0.3762, 0.4264, 0.5692], ["Sc", 0.004, 0.9168, 0.5622], ["O", 0.9958, 0.5669, 0.6284], ["O", 0.684, 0.227, 0.717], ["Sc", 0.0476, 0.4721, 0.68], ["O", 0.2908, 0.2143, 0.6119], ["O", 0.7612, 0.5326, 0.8417], ["O", 0.1548, 0.7633, 0.7574], ["O", 0.5286, 0.5006, 0.7951], ["Sc", 0.5037, 0.729, 0.6584], ["O", 0.2285, 0.2265, 0.5278], ["O", 0.0513, 0.0096, 0.7384], ["O", 0.1483, 0.9874, 0.5693], ["O", 0.4686, 0.5729, 0.6232], ["O", 0.6983, 0.7258, 0.532], ["O", 0.2613, 0.9747, 0.6409], ["Sc", 0.4347, 0.7738, 0.5387], ["O", 0.2612, 0.4845, 0.8209], ["O", 0.4121, 0.7277, 0.7249], ["O", 0.917, 0.332, 0.6575], ["Hf", 0.3766, 0.0476, 0.6772], ["O", 0.339, 0.1426, 0.9384], ["Sc", 0.867, 0.0399, 0.7367], ["Sc", 0.2437, 0.8461, 0.5996], ["O", 0.4511, 0.1425, 0.5592], ["Sc", 0.6881, 0.2088, 0.9173], ["Sc", 0.4585, 0.2548, 0.6054], ["O", 0.6705, 0.4511, 0.9415], ["O", 0.7979, 0.0812, 0.9214], ["O", 0.9717, 0.4738, 0.9013], ["O", 0.7648, 0.8592, 0.8557], ["O", 0.3315, 0.3747, 0.7504], ["O", 0.3321, 0.7315, 0.8713], ["Sc", 0.7543, 0.6135, 0.6931], ["Sc", 0.5195, 0.9944, 0.5793], ["O", 0.6817, 0.7006, 0.642], ["O", 0.8347, 0.9316, 0.4939], ["O", 0.2402, 0.1539, 0.6964], ["O", 0.5376, 0.1483, 0.8917], ["Sc", 0.5732, 0.6473, 0.7614], ["O", 0.7677, 0.1782, 0.6288], ["O", 0.5391, 0.0016, 0.8028], ["Sc", 0.2244, 0.9059, 0.7863], ["O", 0.9935, 0.811, 0.8982], ["Sc", 0.0939, 0.1861, 0.7361], ["Sc", 0.2933, 0.5718, 0.6123], ["Sc", 0.7525, 0.041, 0.5331], ["O", 0.3388, 0.2463, 0.8476], ["O", 0.442, 0.9389, 0.8857], ["O", 0.9959, 0.0294, 0.8803], ["Sc", 0.3017, 0.5327, 0.5183], ["O", 0.3497, 0.6179, 0.941], ["Sc", 0.7559, 0.36, 0.5232], ["Sc", 0.2827, 0.3225, 0.6867], ["O", 0.7365, 0.1953, 0.5077], ["O", 0.8571, 0.8903, 0.9656], ["O", 0.7693, 0.0045, 0.6861], ["O", 0.0676, 0.2612, 0.8733], ["O", 0.0694, 0.1479, 0.9611], ["Hf", 0.9942, 0.6458, 0.9133], ["O", 0.3548, 0.4143, 0.478], ["O", 0.2966, 0.9528, 0.7268], ["O", 0.7441, 0.0613, 0.7803], ["Sc", 0.6997, 0.7884, 0.5896], ["O", 0.5102, 0.0716, 0.7217], ["Sc", 0.0932, 0.4306, 0.8644], ["Sc", 0.9666, 0.1744, 0.9121], ["Sc", 0.7105, 0.6882, 0.8668], ["Sc", 0.1821, 0.1821, 0.8389], ["O", 0.5697, 0.5978, 0.6996], ["Sc", 0.6666, 0.3966, 0.8203], ["O", 0.9245, 0.2038, 0.734], ["O", 0.614, 0.4415, 0.5158], ["O", 0.2468, 0.0279, 0.8343], ["O", 0.9137, 0.4853, 0.7218], ["O", 0.6199, 0.8305, 0.7452], ["O", 0.5804, 0.6307, 0.9811], ["O", 0.0868, 0.7735, 0.5883], ["Sc", 0.1037, 0.6845, 0.533], ["O", 0.5583, 0.6781, 0.8922], ["O", 0.5271, 0.8038, 0.5915], ["Sc", 0.2152, 0.3404, 0.5806], ["O", 0.5953, 0.3772, 0.6052], ["Sc", 0.4369, 0.078, 0.8472], ["O", 0.1701, 0.5099, 0.5617], ["O", 0.1446, 0.2559, 0.7873], ["O", 0.4592, 0.6048, 0.5178], ["O", 0.1616, 0.56, 0.7183], ["O", 0.54, 0.2703, 0.8038], ["Sc", 0.1056, 0.6704, 0.8109], ["Sc", 0.244, 0.7095, 0.7078], ["O", 0.7288, 0.3166, 0.8715], ["Sc", 0.5452, 0.46, 0.6644], ["O", 0.4699, 0.8966, 0.6753], ["O", 0.6093, 0.7477, 0.8161], ["O", 0.0567, 0.6603, 0.968], ["O", 0.7819, 0.3784, 0.7771], ["Sc", 0.7593, 0.3476, 0.626], ["Sc", 0.5238, 0.5469, 0.9301], ["Hf", 0.4632, 0.8909, 0.7422], ["O", 0.9975, 0.0616, 0.6503], ["O", 0.4184, 0.3848, 0.965], ["O", 0.1278, 0.8303, 0.8293], ["O", 0.4398, 0.4471, 0.8781], ["Sc", 0.9923, 0.4733, 0.5765], ["O", 0.9008, 0.0636, 0.5711], ["O", 0.2906, 0.6989, 0.5601], ["Sc", 0.5269, 0.5017, 0.5661], ["Sc", 0.3585, 0.313, 0.9096], ["Sc", 0.4749, 0.0415, 0.9383], ["O", 0.6929, 0.9697, 0.5906], ["O", 0.8336, 0.4017, 0.5748], ["O", 0.3639, 0.9295, 0.5635]]}, "structure_after_r2scan": {"lattice_angstrom": [[11.81, 0.0, 0.0], [0.0, 11.81, 0.0], [0.0, 0.0, 32.156]], "sites_fractional": [["In", 0.9871, 0.9306, 0.4603], ["In", 0.2639, 0.2556, 0.4697], ["In", 0.9794, 0.4953, 0.4624], ["In", 0.2753, 0.7406, 0.4468], ["In", 0.4917, 0.9718, 0.465], ["In", 0.7769, 0.2343, 0.4459], ["In", 0.5125, 0.4775, 0.4653], ["In", 0.7493, 0.7725, 0.4732], ["P", 0.1235, 0.372, 0.4206], ["P", 0.3771, 0.1201, 0.4218], ["P", 0.135, 0.8656, 0.4098], ["P", 0.4025, 0.606, 0.4097], ["P", 0.6311, 0.364, 0.4124], ["P", 0.9023, 0.0979, 0.4119], ["P", 0.6293, 0.872, 0.416], ["P", 0.8674, 0.6393, 0.4198], ["In", 0.0067, 0.2523, 0.3686], ["In", 0.2546, 0.0068, 0.3681], ["In", 0.9955, 0.7445, 0.3669], ["In", 0.2494, 0.4952, 0.3702], ["In", 0.4957, 0.2458, 0.3686], ["In", 0.7499, 0.9972, 0.3677], ["In", 0.506, 0.7517, 0.3669], ["In", 0.7513, 0.5049, 0.3692], ["P", 0.125, 0.125, 0.3214], ["P", 0.375, 0.375, 0.3214], ["P", 0.125, 0.625, 0.3214], ["P", 0.375, 0.875, 0.3214], ["P", 0.625, 0.125, 0.3214], ["P", 0.875, 0.375, 0.3214], ["P", 0.625, 0.625, 0.3214], ["P", 0.875, 0.875, 0.3214], ["In", 0.0, 0.0, 0.2754], ["In", 0.25, 0.25, 0.2754], ["In", 0.0, 0.5, 0.2754], ["In", 0.25, 0.75, 0.2754], ["In", 0.5, 0.0, 0.2754], ["In", 0.75, 0.25, 0.2754], ["In", 0.5, 0.5, 0.2754], ["In", 0.75, 0.75, 0.2754], ["P", 0.125, 0.375, 0.2295], ["P", 0.375, 0.125, 0.2295], ["P", 0.125, 0.875, 0.2295], ["P", 0.375, 0.625, 0.2295], ["P", 0.625, 0.375, 0.2295], ["P", 0.875, 0.125, 0.2295], ["P", 0.625, 0.875, 0.2295], ["P", 0.875, 0.625, 0.2295], ["In", 0.0, 0.25, 0.1836], ["In", 0.25, 0.0, 0.1836], ["In", 0.0, 0.75, 0.1836], ["In", 0.25, 0.5, 0.1836], ["In", 0.5, 0.25, 0.1836], ["In", 0.75, 0.0, 0.1836], ["In", 0.5, 0.75, 0.1836], ["In", 0.75, 0.5, 0.1836], ["P", 0.125, 0.125, 0.1377], ["P", 0.375, 0.375, 0.1377], ["P", 0.125, 0.625, 0.1377], ["P", 0.375, 0.875, 0.1377], ["P", 0.625, 0.125, 0.1377], ["P", 0.875, 0.375, 0.1377], ["P", 0.625, 0.625, 0.1377], ["P", 0.875, 0.875, 0.1377], ["In", 0.9991, 0.0033, 0.0901], ["In", 0.244, 0.2547, 0.0886], ["In", 0.0002, 0.504, 0.0881], ["In", 0.2401, 0.7588, 0.0885], ["In", 0.493, 0.0058, 0.0902], ["In", 0.7475, 0.2515, 0.0937], ["In", 0.4876, 0.5113, 0.0916], ["In", 0.7462, 0.754, 0.0917], ["P", 0.1292, 0.3884, 0.0359], ["P", 0.3545, 0.1171, 0.0424], ["P", 0.1238, 0.8952, 0.0388], ["P", 0.3577, 0.6264, 0.0435], ["P", 0.6203, 0.3785, 0.0518], ["P", 0.8685, 0.1314, 0.0463], ["P", 0.6352, 0.8926, 0.0462], ["P", 0.8649, 0.6278, 0.0436], ["In", 0.9822, 0.2627, 0.0002], ["In", 0.2084, 0.0401, 0.9773], ["In", 0.973, 0.7794, 0.0014], ["In", 0.2706, 0.4898, 0.9803], ["In", 0.4922, 0.254, 0.0097], ["In", 0.7556, 0.0165, 0.9929], ["In", 0.5059, 0.7567, 0.0103], ["In", 0.7178, 0.5145, 0.0024], ["O", 0.0852, 0.8044, 0.6789], ["Sc", 0.8587, 0.9174, 0.9044], ["O", 0.443, 0.3159, 0.6689], ["O", 0.7138, 0.4257, 0.6791], ["O", 0.8582, 0.3718, 0.4765], ["O", 0.5021, 0.0878, 0.6377], ["Sc", 0.9542, 0.1863, 0.6177], ["O", 0.8756, 0.8289, 0.606], ["Sc", 0.9708, 0.7662, 0.74], ["O", 0.9761, 0.5553, 0.5243], ["O", 0.5864, 0.9729, 0.5194], ["Sc", 0.3156, 0.5624, 0.8794], ["Sc", 0.6047, 0.1281, 0.7676], ["Sc", 0.1115, 0.9129, 0.878], ["O", 0.0388, 0.819, 0.508], ["Hf", 0.4088, 0.3755, 0.8088], ["Sc", 0.1267, 0.9675, 0.6825], ["Hf", 0.825, 0.3176, 0.721], ["Sc", 0.1739, 0.418, 0.766], ["Sc", 0.6439, 0.0969, 0.6754], ["O", 0.0463, 0.4749, 0.8072], ["O", 0.2159, 0.4245, 0.6424], ["Sc", 0.2757, 0.0763, 0.57], ["O", 0.4449, 0.8749, 0.9651], ["O", 0.1948, 0.6205, 0.4844], ["O", 0.3925, 0.8315, 0.4826], ["O", 0.7356, 0.6006, 0.7568], ["Sc", 0.8124, 0.4467, 0.9038], ["O", 0.0493, 0.2987, 0.5878], ["Sc", 0.3352, 0.7898, 0.93], ["Sc", 0.9784, 0.7211, 0.6398], ["O", 0.8547, 0.8695, 0.7631], ["Sc", 0.8746, 0.5187, 0.7862], ["Sc", 0.4653, 0.8404, 0.8439], ["O", 0.1371, 0.6043, 0.8741], ["O", 0.2849, 0.7019, 0.6465], ["O", 0.8694, 0.2892, 0.9483], ["Hf", 0.7074, 0.8859, 0.7971], ["O", 0.2112, 0.907, 0.9308], ["O", 0.6012, 0.1316, 0.9774], ["O", 0.123, 0.3272, 0.7118], ["O", 0.9503, 0.6709, 0.7909], ["O", 0.8269, 0.6238, 0.9141], ["O", 0.3696, 0.8798, 0.7953], ["O", 0.8892, 0.6964, 0.6921], ["O", 0.2371, 0.4191, 0.9141], ["Sc", 0.831, 0.9841, 0.6285], ["O", 0.373, 0.4144, 0.571], ["Sc", 0.998, 0.9025, 0.5612], ["O", 0.9965, 0.5515, 0.6294], ["O", 0.6813, 0.2126, 0.7172], ["Sc", 0.0477, 0.4586, 0.6815], ["O", 0.2887, 0.2086, 0.6173], ["O", 0.7676, 0.5184, 0.8427], ["O", 0.1425, 0.7529, 0.7578], ["O", 0.5368, 0.4807, 0.7968], ["Sc", 0.517, 0.7145, 0.6517], ["O", 0.229, 0.2116, 0.5311], ["O", 0.0598, 0.9961, 0.7409], ["O", 0.1426, 0.9725, 0.5684], ["O", 0.465, 0.5606, 0.6243], ["O", 0.7065, 0.7166, 0.5299], ["O", 0.2575, 0.9711, 0.6375], ["Sc", 0.4296, 0.7614, 0.5388], ["O", 0.2689, 0.4738, 0.8229], ["O", 0.3978, 0.7039, 0.7361], ["O", 0.9114, 0.316, 0.6595], ["Hf", 0.3737, 0.0284, 0.6776], ["O", 0.3332, 0.1383, 0.9431], ["Sc", 0.871, 0.0238, 0.7358], ["Sc", 0.2379, 0.8295, 0.6006], ["O", 0.4446, 0.1286, 0.5626], ["Sc", 0.6963, 0.2273, 0.929], ["Sc", 0.4575, 0.2426, 0.6077], ["O", 0.6775, 0.424, 0.946], ["O", 0.7881, 0.0777, 0.9283], ["O", 0.9787, 0.4667, 0.9028], ["O", 0.7615, 0.8506, 0.857], ["O", 0.3362, 0.3605, 0.7533], ["O", 0.3581, 0.7345, 0.8723], ["Sc", 0.7505, 0.5979, 0.6948], ["Sc", 0.5185, 0.9807, 0.5795], ["O", 0.6854, 0.6815, 0.6388], ["O", 0.8368, 0.9249, 0.4956], ["O", 0.2418, 0.1336, 0.6994], ["O", 0.5313, 0.1866, 0.9031], ["Sc", 0.5734, 0.6335, 0.7652], ["O", 0.7618, 0.1641, 0.6299], ["O", 0.5654, 0.9961, 0.812], ["Sc", 0.2004, 0.9042, 0.7845], ["O", 0.9866, 0.8031, 0.8978], ["Sc", 0.0965, 0.1739, 0.7385], ["Sc", 0.2885, 0.5593, 0.6133], ["Sc", 0.7507, 0.0322, 0.5336], ["O", 0.3455, 0.2333, 0.8493], ["O", 0.4527, 0.9708, 0.8853], ["O", 0.9805, 0.0221, 0.8843], ["Sc", 0.2996, 0.5214, 0.5191], ["O", 0.3514, 0.6124, 0.9412], ["Sc", 0.7557, 0.3514, 0.5242], ["Sc", 0.2786, 0.3014, 0.6824], ["O", 0.7362, 0.187, 0.5086], ["O", 0.8565, 0.8813, 0.9683], ["O", 0.7667, 0.9885, 0.6864], ["O", 0.0728, 0.2544, 0.8769], ["O", 0.0651, 0.1389, 0.9629], ["Hf", 0.9998, 0.6401, 0.9132], ["O", 0.3555, 0.4026, 0.48], ["O", 0.2837, 0.918, 0.7195], ["O", 0.7498, 0.0499, 0.7777], ["Sc", 0.7058, 0.7753, 0.5868], ["O", 0.5046, 0.0496, 0.7235], ["Sc", 0.1033, 0.4237, 0.8674], ["Sc", 0.9635, 0.1688, 0.9136], ["Sc", 0.7108, 0.6757, 0.8672], ["Sc", 0.1831, 0.1776, 0.8406], ["O", 0.5682, 0.5945, 0.7001], ["Sc", 0.6729, 0.3808, 0.8239], ["O", 0.9268, 0.189, 0.7352], ["O", 0.6114, 0.4293, 0.5179], ["O", 0.1862, 0.0188, 0.8316], ["O", 0.9142, 0.468, 0.724], ["O", 0.6121, 0.8179, 0.7485], ["O", 0.5815, 0.6132, 0.986], ["O", 0.0811, 0.76, 0.588], ["Sc", 0.1, 0.6723, 0.5327], ["O", 0.5803, 0.6409, 0.8983], ["O", 0.531, 0.7867, 0.5899], ["Sc", 0.2138, 0.3277, 0.5809], ["O", 0.5918, 0.3659, 0.6076], ["Sc", 0.4823, 0.1152, 0.8512], ["O", 0.1675, 0.4953, 0.5618], ["O", 0.1446, 0.2516, 0.7888], ["O", 0.4574, 0.5933, 0.5198], ["O", 0.1574, 0.5495, 0.7196], ["O", 0.5451, 0.2461, 0.8087], ["Sc", 0.1062, 0.656, 0.8111], ["Sc", 0.2379, 0.7024, 0.7092], ["O", 0.7371, 0.3066, 0.8755], ["Sc", 0.5425, 0.4496, 0.6668], ["O", 0.4656, 0.8716, 0.674], ["O", 0.5964, 0.7423, 0.8201], ["O", 0.0628, 0.6563, 0.9678], ["O", 0.7839, 0.3602, 0.7795], ["Sc", 0.7563, 0.3347, 0.628], ["Sc", 0.5287, 0.5249, 0.9348], ["Hf", 0.4521, 0.863, 0.7397], ["O", 0.9923, 0.0498, 0.653], ["O", 0.4214, 0.3779, 0.9678], ["O", 0.1386, 0.8095, 0.8316], ["O", 0.4447, 0.4357, 0.8798], ["Sc", 0.9911, 0.4596, 0.5773], ["O", 0.898, 0.0528, 0.5728], ["O", 0.2865, 0.6859, 0.5615], ["Sc", 0.5239, 0.4878, 0.5677], ["Sc", 0.3698, 0.3017, 0.9126], ["Sc", 0.4725, 0.0438, 0.9418], ["O", 0.6914, 0.956, 0.5908], ["O", 0.8323, 0.3872, 0.5768], ["O", 0.3621, 0.9137, 0.5658]]}, "definitions": "The barrier for holes is the channel's valence edge less the insulator's, and that for electrons is the insulator's conduction edge less the channel's. By our own rule, the glass's valence edge passes over one filled level for every 20 anions, which in oxides usually puts it 0.2 to 0.7 eV under the highest, and with nitrogen can put it further. Its conduction edge passes over up to as many empty levels that are spread over fewer than ten atoms.", "run_times": ["r²SCAN and HSE06 on the channel's crystal in our DFT code (8 atoms): 28 s on 16 vCPUs (AMD EPYC).", "melt, quench and vibrations of the glass with PET-MAD, 6 runs (102 atoms): 848 to 882 s each on 4 vCPUs (Intel Xeon).", "r²SCAN relaxation of the glass in our DFT code, 6 runs (102 atoms): 96 to 300 s each on 16 vCPUs (AMD EPYC, Intel Xeon).", "levels of the glass in our DFT code, once with HSE06 and twice with dielectric-dependent PBE0, 6 runs (102 atoms): 408 to 604 s each on 16 vCPUs (AMD EPYC, Intel Xeon).", "melt and quench of the insulator on the channel with PET-MAD, 10 runs (248 atoms): 587 to 1,002 s each on 16 vCPUs (AMD EPYC, Intel Xeon).", "r²SCAN relaxation of the stack in our DFT code, 10 runs (248 atoms): 270 to 643 s each on 16 vCPUs (AMD EPYC, Intel Xeon)."]}